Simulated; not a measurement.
{"formula": "Ti3ZnO", "space_group": "Cmcm", "property": "vacancy", "of": {"defect": "Ti vacancy", "site": ["Ti", "8f", 0, 0.3711, 0.0384], "charge": 0}, "method": {"name": "r²SCAN supercell, relaxed in a fixed cell", "program": "dft", "known_error": "In 25 pure metals the vacancy's energy was 0.3 eV from the measured one on average and up to 1.1 eV off; no alloy or metallic compound was checked, and of magnetic compounds only two oxides, whose O vacancies were 0.3 and 0.9 eV too high."}, "notes": ["It is in a supercell of 50 atoms that repeats every 9.3 Å.", "In the compound the chemical potential of Ti is at most its element's, and wherever it is lower, the vacancy costs less by as much.", "An element's sites are numbered in the order in which the structure lists them."], "values": {"formation_energy_with_its_atom_put_in_its_element_eV": 2.27, "the_same_with_no_atom_moved_eV": 2.62, "element_as": "ω-Ti (space group P6/mmm, lower in r²SCAN than its usual form)", "change_of_net_moment_muB": 0.0}, "structure": {"cell": {"a": 3.078, "b": 10.456, "c": 8.321}, "sites": [["Ti", "4c", 0, 0.0411, 0.25], ["Ti", "8f", 0, 0.3711, 0.0384], ["Zn", "4c", 0, 0.7488, 0.25], ["O", "4a", 0, 0, 0]], "relaxed_in": "r²SCAN", "starting_structure": "a calculated one from the Open Quantum Materials Database"}, "ground_state": {"method": "r²SCAN", "program": "dft", "energy_above_hull_meV_per_atom": 0, "magnetic_order": "none"}, "notes_on_the_results": {"notes": ["Of the sites that DFT relaxed, the cheapest is Ti2.", "Relaxing moves the nearest atoms: 2 O by 0.05 Å outwards.", "A learned potential (PET-OMat) gave DFT its first guesses, and found no other low minimum by pushing the atoms around this vacancy. Also relaxed: Ti1, 0.01 eV higher (its largest move is Zn's 0.16 Å)."]}, "run_times": {"this_property": ["The learned potential PET-OMat, relaxations of a supercell with a vacancy (49 atoms, 2 defect positions): 21 s on 16 vCPUs (AMD EPYC).", "r²SCAN relaxation in a fixed cell, 3 runs (3×3×3 k-mesh): from 64 s (49 atoms, 5 steps) to 84 s (50 atoms, 4 steps) on 16 vCPUs (Intel Xeon), summing to 3.6 min.", "r²SCAN single point, 9 runs: from 25 s (10 atoms, 1,200 k-points) to 5.9 min (49 atoms, 240 k-points) on 16 vCPUs, summing to 19 min.", "r²SCAN single point (10 atoms, 135 k-points): 9 s on 4 vCPUs (Intel Xeon Platinum 8488C).", "Together these used 6.2 vCPU-hours.", "Its runs, timed or not, include those on the perfect crystal, but not any shared ones behind its element's energy."]}}